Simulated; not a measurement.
{"layers_of": "Me-amd", "formula": "C4H9N2", "series": "Only the coverage changes.", "abbreviations": {"Me-amd": "N,N'-dimethylacetamidinate, C4H9N2"}, "face": "Co(0001)", "about": "Part of a network of reactions for the thermal atomic layer deposition of Co on itself. The slab was cut from the crystal at rev-vdW-DF2's lattice (a = 2.478, c = 4.003 Å), and is 6.0 Å thick, with its lowest 50% of atoms held. It's a magnet in rev-vdW-DF2, with up to 1.7 μB on an atom, and the learned potentials that proposed its structures take no spin. In rev-vdW-DF2's tests of this slab with Cl, CO and an adatom, a finer k-mesh than the energies' moved an energy of adsorption by up to 0.02 eV (1.2%), a wider cell (where the site was the same) by 0.01 eV (0.7%), and more held layers by 0.02 eV (0.9%), where the percentages are of those energies' mean size. r²SCAN+rVV10 makes the clean slab a stronger magnet than rev-vdW-DF2 does (1.80 μB an atom against 1.67), and can stand apart on it: counted from CH₄ and H₂, it puts a C atom 0.67 eV higher, against at most 0.13 on the pure metals without spin.", "method": "Plane-wave PAW DFT in our DFT code. rev-vdW-DF2 made the structures and vibrations, from starts that learned potentials proposed, and r²SCAN+rVV10, optB88-vdW and RPBE are single points on those structures. optB88-vdW is close kin to rev-vdW-DF2, so their agreement shows little. RPBE has no dispersion, so it binds large fragments too weakly, to the slab and to each other. A star marks what is adsorbed. Energies are electronic, with no zero-point energy unless they say so. PET-MAD ran with D3 dispersion. The slab is Co64, with its lowest 32 atoms held, in a cell of 0.85 nm² by 25 Å, with a dipole correction. Its k-mesh is 2×2 shifted for structures and 3×3 shifted for energies, which are extrapolated from a Gaussian smearing of 0.2 eV. Each energy had a search for lower electronic states. rev-vdW-DF2's also tested for a magnet, and the other methods have spin only where it found one. Each layer is the lowest that was found with every copy whole and touching the slab, and with no atom of the slab over about 1.8 Å from its site. It has to repeat with the cell, so an order that doesn't fit is missed. Copies may not come within bonding distance, of about 1.25 single bonds, except by metal, Si or B atoms, or as bare P. Nothing here tests a layer against breaking up, or against a compound of the film. The cell holds only a few copies, and some counts can't pack evenly in it. So where the binding jumps, and by how much, depends on the cell as well as on the ligand. ", "known_errors": ["Against 9 binding energies of H, O and small molecules on Ru, Rh and Ir, derived from measurements, the mean absolute error was 0.33 eV (29% of the mean size) in rev-vdW-DF2, 0.49 (43%) in r²SCAN+rVV10, 0.33 (29%) in optB88-vdW and 0.29 (25%) in RPBE. In rev-vdW-DF2, all of them were too strong. RPBE's error is mostly that of NH₃ and two alkanes, which it binds too weakly or not at all. In rev-vdW-DF2, 7 differences between them of over 0.2 eV (0.61 on average) were 25% off, and 100% had the right sign. So rev-vdW-DF2 missed our pass mark (0.2 eV and 25%, with differences under 50% off and 85% right in sign). Trends between faces are barely tested. No measured case had a halogen, a precursor or a large ligand, or was on Mo or a compound.", "Against the 7 densest layers seen in vacuum on Ru and Rh, the mean absolute error was 0.10 of a layer (17% of the mean size) in rev-vdW-DF2, 0.14 (23%) in r²SCAN+rVV10, 0.10 (17%) in optB88-vdW and 0.08 (14%) in RPBE. Ours end where one more molecule binds by under 30 kT, partly at assumed temperatures, and Cl's and Br's were 56% and 31% too dense in rev-vdW-DF2, though slow sticking may limit the measured ones. Against 2 measured falls of binding with coverage on Ru, the mean absolute error was 0.18 eV (41% of the mean size) in rev-vdW-DF2, 0.15 (34%) in r²SCAN+rVV10, 0.18 (40%) in optB88-vdW and 0.07 (16%) in RPBE. So rev-vdW-DF2 met our pass mark (20% in the layers, and 0.2 eV and 50% in the falls). No measured case was of a large ligand, or on Mo or a compound.", "For 42 random fragments and faces, a search twice as long from another seed differed by 0.010 eV a copy on average over 216 counts (4% of their mean change with coverage), and 0.24 at worst, where no atom of the slab had moved by over 0.8 Å. Where one had, it was 0.037 eV a copy on average over 69 counts (11% of their mean change with coverage), and 0.23 at worst.", "In 54 random cases with no spin in the narrower cells, VASP's r²SCAN+rVV10 gave the changes in a copy's mean energy with coverage within 0.011 eV of this program's on average (2.4% of their mean size), and 0.05 eV at worst."], "search": "At each count the learned potential PET-MAD began 64 to 96 relaxations, of ordered and random arrangements and of changes to the lowest. Another learned potential also ranked the lowest, with short anneals. DFT relaxed up to 5 of each count, and a lower one may exist.", "reaction": "4 CH4(g) + 2 NH3(g) → Me-amd* + 6.5 H2(g)", "how_to_read": "A further copy's energy is the mean for those added since the row before. Structures have z from the clean slab's highest atom, and leave out H. Distances between copies leave out H.", "clean_face_in_rev-vdW-DF2": {"sides_Å": [[9.91, 0.0], [-4.96, 8.58]], "repeats_of_its_smallest_cell": 16, "work_function_eV": 5.21, "highest_atoms_Å": "Co 0.00 1.43 -1.94; Co -1.24 3.57 -1.94; Co -2.48 5.72 -1.94; Co -3.72 7.87 -1.94; Co 2.48 1.43 -1.94; Co 1.24 3.57 -1.94; Co 0.00 5.72 -1.94; Co -1.24 7.87 -1.94; Co 4.96 1.43 -1.94; Co 3.72 3.57 -1.94; Co 2.48 5.72 -1.94; Co 1.24 7.87 -1.94; Co 7.44 1.43 -1.94; Co 6.20 3.58 -1.94; Co 4.96 5.72 -1.94; Co 3.72 7.87 -1.94; Co 1.24 0.71 0.00; Co 0.00 2.86 0.00; Co -1.24 5.01 0.00; Co -2.48 7.15 0.00; Co 3.72 0.72 0.00; Co 2.47 2.86 0.00; Co 1.24 5.01 0.00; Co 0.00 7.15 0.00; Co 6.19 0.71 0.00; Co 4.95 2.86 0.00; Co 3.72 5.01 0.00; Co 2.48 7.15 0.00; Co 8.67 0.71 0.00; Co 7.43 2.86 0.00; Co 6.19 5.01 0.00; Co 4.95 7.15 0.00"}, "layers": [{"copies": 1, "per_nm²": 1.2, "each_further_copy_eV": {"rev-vdW-DF2": 3.15, "r²SCAN+rVV10": 3.52, "optB88-vdW": 3.04, "RPBE": 5.42, "range": "2.38 eV, 63% of their mean size (0.48 eV without RPBE)", "signs": "agree"}, "in_rev-vdW-DF2": {"copies_by_their_bonds": {"N to 1 Co; N to 2 Co": 1}, "bonds_to_the_slab_Å": {"N–Co": "1.95 to 2.11"}, "mean_bader_charge_e": -0.47, "work_function_eV": 3.61, "moment_of_the_cell_μB": {"clean": 106.89, "with_it": 106.48}, "largest_move_of_a_slab_atom_Å": 0.12, "structure_Å": "C 9.74 0.09 2.86; N 8.70 0.70 2.04; C 7.69 1.31 2.62; C 7.58 1.42 4.12; N 6.71 1.86 1.83; C 5.61 2.50 2.58"}}, {"copies": 2, "per_nm²": 2.4, "each_further_copy_eV": {"rev-vdW-DF2": 3.32, "r²SCAN+rVV10": 3.75, "optB88-vdW": 3.13, "RPBE": 5.79, "range": "2.66 eV, 67% of their mean size (0.62 eV without RPBE)", "signs": "agree"}, "mean_of_all_copies_eV": {"rev-vdW-DF2": 3.23, "r²SCAN+rVV10": 3.63, "optB88-vdW": 3.08, "RPBE": 5.6}, "in_rev-vdW-DF2": {"copies_by_their_bonds": {"N to 1 Co; N to 2 Co": 2}, "bonds_to_the_slab_Å": {"N–Co": "1.96 to 2.14"}, "to_the_nearest_other_copy_Å": "3.71", "mean_bader_charge_e": -0.55, "work_function_eV": 2.87, "moment_of_the_cell_μB": {"clean": 106.89, "with_it": 106.38}, "largest_move_of_a_slab_atom_Å": 0.13, "structure_Å": "C 0.57 5.38 2.59; N -0.51 6.03 1.85; C -1.54 6.50 2.63; C -1.57 6.17 4.11; N -2.50 7.20 2.06; C -3.58 7.75 2.87; C 7.30 0.14 2.87; N 6.22 0.70 2.06; C 5.26 1.38 2.63; C 5.26 1.68 4.11; N 4.24 1.86 1.85; C 3.15 2.51 2.60"}}, {"copies": 3, "per_nm²": 3.5, "each_further_copy_eV": {"rev-vdW-DF2": 4.04, "r²SCAN+rVV10": 4.47, "optB88-vdW": 3.79, "RPBE": 7.24, "range": "3.45 eV, 71% of their mean size (0.68 eV without RPBE)", "signs": "agree"}, "mean_of_all_copies_eV": {"rev-vdW-DF2": 3.5, "r²SCAN+rVV10": 3.91, "optB88-vdW": 3.32, "RPBE": 6.15}, "in_rev-vdW-DF2": {"copies_by_their_bonds": {"N to 1 Co (×2)": 2, "N to 1 Co; N to 2 Co": 1}, "bonds_to_the_slab_Å": {"N–Co": "1.95 to 2.18"}, "to_the_nearest_other_copy_Å": "2.98 to 2.99", "mean_bader_charge_e": -0.55, "work_function_eV": 2.63, "moment_of_the_cell_μB": {"clean": 106.89, "with_it": 106.42}, "largest_move_of_a_slab_atom_Å": 0.2, "structure_Å": "C 0.99 3.22 2.71; N 2.10 2.51 2.08; C 2.73 1.54 2.76; C 2.73 1.52 4.27; N 3.41 0.61 2.08; C 4.06 -0.45 2.85; C 9.83 0.08 2.79; N 8.74 0.62 2.00; C 7.73 1.19 2.62; C 7.65 1.23 4.13; N 6.74 1.78 1.87; C 5.70 2.42 2.67; C 7.58 5.11 2.76; N 6.32 5.27 2.05; C 5.19 5.41 2.76; C 5.20 5.36 4.28; N 4.02 5.54 2.12; C 2.86 5.88 2.95"}}, {"copies": 4, "per_nm²": 4.7, "each_further_copy_eV": {"rev-vdW-DF2": 6.99, "r²SCAN+rVV10": 7.06, "optB88-vdW": 7.03, "RPBE": 11.64, "range": "4.65 eV, 57% of their mean size (0.07 eV without RPBE)", "signs": "agree"}, "mean_of_all_copies_eV": {"rev-vdW-DF2": 4.37, "r²SCAN+rVV10": 4.7, "optB88-vdW": 4.25, "RPBE": 7.52}, "in_rev-vdW-DF2": {"copies_by_their_bonds": {"N to 1 Co; N to 2 Co": 4}, "bonds_to_the_slab_Å": {"N–Co": "2.03 to 2.17"}, "to_the_nearest_other_copy_Å": "2.80", "mean_bader_charge_e": -0.58, "work_function_eV": 2.24, "moment_of_the_cell_μB": {"clean": 106.89, "with_it": 106.08}, "largest_move_of_a_slab_atom_Å": 0.14, "structure_Å": "C 2.85 3.72 3.10; N 2.58 2.68 2.15; C 2.53 1.47 2.65; C 2.48 1.28 4.15; N 2.55 0.43 1.77; C 2.36 -0.88 2.35; C 0.37 8.01 3.10; N 0.10 6.97 2.15; C 0.05 5.76 2.65; C 0.00 5.57 4.15; N 0.08 4.72 1.77; C -0.11 3.41 2.35; C 9.60 0.61 3.10; N 8.57 0.89 2.15; C 7.50 1.46 2.65; C 7.30 1.51 4.15; N 6.61 2.00 1.77; C 5.38 2.48 2.35; C 7.12 4.90 3.10; N 6.09 5.18 2.15; C 5.02 5.75 2.65; C 4.83 5.80 4.15; N 4.13 6.29 1.77; C 2.90 6.78 2.35"}}], "denser_layers": "The search stopped once further copies bound over 3.5 eV more weakly than a lone one on PET-MAD. Beyond 3 in the cell further copies bind over 3.5 eV more weakly than a lone one in rev-vdW-DF2, so those rows are forced packings. A real layer may saturate well before that.", "whether_the_methods_agree_on_further_copies": {"margin_eV": 0.05, "on_each_member's_sign": {"agree": 4, "disagree": 0}, "on_each_pair's_order": {"agree": 6, "disagree": 0}}, "run_times": ["a search for a fragment's layers with the learned potential PET-MAD (139 atoms): 2,573 s on 16 vCPUs (Intel Xeon).", "anneals by molecular dynamics, and relaxations with a learned potential, and not DFT, 4 runs (79 to 124 atoms): 81 to 110 s each on one shared H100.", "relaxations with a learned potential, and not DFT, 4 runs (79 to 124 atoms): 2 to 3 s each on one shared H100.", "rev-vdW-DF2 relaxation of a slab in our DFT code, 18 runs (64 to 124 atoms): 82 to 1,202 s each on 16 vCPUs (AMD EPYC, Intel Xeon).", "rev-vdW-DF2 single point on a slab in our DFT code, with a search for lower electronic states, 4 runs (64 to 94 atoms): 125 to 431 s each on 16 vCPUs (AMD EPYC, Intel Xeon).", "r²SCAN+rVV10 single point on a slab in our DFT code, with a search for lower electronic states, 3 runs (64 to 94 atoms): 301 to 710 s each on 16 vCPUs (AMD EPYC, Intel Xeon).", "optB88-vdW single point on a slab in our DFT code, with a search for lower electronic states, 3 runs (64 to 94 atoms): 136 to 222 s each on 16 vCPUs (AMD EPYC).", "RPBE single point on a slab in our DFT code, with a search for lower electronic states, 3 runs (64 to 94 atoms): 103 to 157 s each on 16 vCPUs (AMD EPYC).", "rev-vdW-DF2 single point on a slab in our DFT code, with a search for lower electronic states, 2 runs (109 to 124 atoms): 336 to 371 s each on 32 vCPUs (Intel Xeon).", "r²SCAN+rVV10 single point on a slab in our DFT code, with a search for lower electronic states, 2 runs (109 to 124 atoms): 197 to 217 s each on 32 vCPUs (AMD EPYC).", "optB88-vdW single point on a slab in our DFT code, with a search for lower electronic states, 2 runs (109 to 124 atoms): 117 to 134 s each on 32 vCPUs (AMD EPYC).", "RPBE single point on a slab in our DFT code, with a search for lower electronic states, 2 runs (109 to 124 atoms): 145 to 196 s each on 32 vCPUs (AMD EPYC, Intel Xeon)."]}